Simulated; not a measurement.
{"formula": "Ba2NiBi5", "space_group": "I4mm", "property": "relaxed structure and formation energy", "method": {"name": "r²SCAN+rVV10", "program": "dft"}, "notes": ["A learned potential took the relaxation's first steps, and DFT finished it. No distortion of lower symmetry was looked for, except any that an order of spins or orbitals brings, so the crystal may be unstable against one.", "The values with spin–orbit coupling rest on a further run, with no atom moved. All the others leave it out.", "The hull is built from a list of measured and predicted phases of these elements, in the same method. Most of those were relaxed by a learned potential and then loosely by DFT, which in a few left the potential's cell as it was.", "In our tests the cohesive energies of 22 transition metals missed by 0.4 eV per atom on average, and a compound carries its elements' errors in proportion.", "Without spin–orbit coupling, which lowers free atoms of Tl, Pb, Bi and Po, the cohesive energy is too high.", "The states at the Fermi level are averaged over about 0.1 eV.", "A label such as Bi1 counts that element's sites, in the structure's order.", "The formation energy is relative to bcc Ba, ferromagnetic fcc Ni and rhombohedral Bi.", "Our list of phases has no other structure of this formula, so none was compared."], "structure": {"cell": {"a": 7.071, "c": 10.81}, "sites": [["Ba", "4b", 0, 0.5, 0], ["Ni", "2a", 0, 0, 0.1989], ["Bi", "2a", 0, 0, 0.458], ["Bi", "8c", 0.2446, 0.2446, 0.7474]], "relaxed_in": "r²SCAN+rVV10", "before_relaxation": {"source": "a calculated one from the Alexandria database", "space_group": "I4mm", "cell": {"a": 7.125, "c": 11.033}, "sites": [["Ba", "4b", 0, 0.5, 0], ["Ni", "2a", 0, 0, 0.2016], ["Bi", "2a", 0, 0, 0.4657], ["Bi", "8c", 0.2433, 0.2433, 0.7471]]}}, "values": {"formation_energy_eV_per_atom": -0.477, "energy_above_hull_meV_per_atom": 137, "cohesive_energy_eV_per_atom": 3.24, "band_gap_eV": 0.0, "states_at_fermi_level_per_eV_per_atom": 0.46, "unenhanced_sommerfeld_coefficient_mJ_per_K2_per_mol_of_atoms": 1.08, "density_g_per_cm3": 8.47, "volume_Å3_per_atom": 33.78, "magnetic_order": "none", "formation_energy_with_spin_orbit_eV_per_atom": -0.484, "band_gap_with_spin_orbit_eV": 0.0, "states_at_fermi_level_with_spin_orbit_per_eV_per_atom": 0.42, "dimensions_of_bonding": 3, "is_polar": true, "nearest_neighbours_Å": {"Ni–Bi": 2.61, "Ba–Bi": 3.56}, "neighbours": {"Ba": "10 Bi (2 at 3.56, 4 at 3.66 and 4 at 3.70 Å) and 2 Ni at 4.14 Å", "Ni": "5 Bi (4 at 2.61 and 1 at 2.80 Å) and 4 Ba at 4.14 Å", "Bi1": "1 Ni at 2.80 Å, 4 Bi at 3.42 Å and 4 Ba at 3.56 Å", "Bi2": "1 Ni at 2.61 Å, 5 Bi (1 at 3.42, 2 at 3.46 and 2 at 3.61 Å) and 4 Ba (2 at 3.66 and 2 at 3.70 Å)"}, "lowest_mixture_of_other_formulas": [{"formula": "BaBi2", "space_group": "P2_1/m", "share_of_atoms": 0.75, "formation_energy_eV_per_atom": -0.817, "structure_is_by_analogy": true}, {"formula": "NiBi2", "space_group": "Pnnm", "share_of_atoms": 0.188, "formation_energy_eV_per_atom": -0.003, "structure_is_by_analogy": true}, {"formula": "Ni", "share_of_atoms": 0.062}], "energy_above_that_mixture_meV_per_atom": 137}, "notes_on_the_results": {"notes": ["No lower state came from starting with parallel or opposed spins."], "on_the_method": {"known_error": "On compounds with a large volume per atom in our tests, it missed measured formation enthalpies by 0.06 eV per atom and volumes by 1.7% on average. Its competing phases and elements may have used any of our builds. Put on one zero, their energies agreed within 0.13 meV per atom in nine of ten, but about one magnetic run in fifty ended in another state."}}, "run_times": {"relaxation_and_ground_state": ["The learned potential PET-OMat, first guess at the structure, which DFT may not use (8 atoms): 12 s on 4 vCPUs (AMD EPYC).", "r²SCAN+rVV10 single point, 6 runs (8 atoms): from 11 s (75 k-points, spin-polarised) to 32 s (5×5×5 k-mesh, spin-polarised, light settings) on 4 vCPUs, summing to 1.8 min.", "r²SCAN+rVV10 single point, 2 runs (16 atoms, 64 k-points, spin-polarised, light settings): 19 to 21 s each on 16 vCPUs (Intel Xeon).", "r²SCAN+rVV10 relaxation (8 atoms, 144 k-points, 5 steps): 14 s on 16 vCPUs (Intel Xeon).", "r²SCAN+rVV10 single point with band energies (8 atoms, 200 k-points, bands at 90 k-points): 12 s on 16 vCPUs (Intel Xeon).", "r²SCAN+rVV10 single point with density of states (8 atoms, 75 k-points, 600-point k-mesh for the density of states): 26 s on 4 vCPUs (AMD EPYC).", "r²SCAN+rVV10+SOC single point with density of states (8 atoms, 75 k-points, 600-point k-mesh for the density of states): 37 s on 16 vCPUs (Intel Xeon).", "Together these used 37 vCPU-minutes."]}}